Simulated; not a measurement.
{"material": "amorphous SiO₂/largely crystalline HfO₂ with an oxide layer of 50% Mo and 50% Zr", "family": "dipole layers between amorphous silica and largely crystalline hafnia", "design": {"dopant": "Zr", "codopant": "Mo", "share": 50}, "added_cations_1e14_per_cm2": {"Mo": 3.63, "Zr": 3.63}, "method": "Learned potentials made this structure. NEP89 quenched the two films, and PET-MAD relaxed them, and then, with every mass set to 25 u, melted the middle of the stack at 5000 K, held it at 3200 K for 4.5 ps, cooled it to 1400 K in 9 ps and then to 100 K, and relaxed it. r²SCAN at 500 eV (PAW, Γ point, dipole correction) then relaxed it for up to 12 steps, towards 0.12 eV/Å. Atoms tagged 0 stayed where the potentials put them, and those tagged 2 moved as one body. The undoped stacks' and crystalline oxides' values were calculated beforehand in the DFT code, with the same PAW files. A threshold shift is the vacuum step of a blank, which is the same stack with a layer of HfO₂, less this stack's.", "check_against_measurements": "This method missed its check: for six elements, differences between mean shifts were 0.32 V off, where 0.25 was allowed and predicting no change gives 0.44. That supports a large change's direction, and not its size. The other quantities are unchecked. No measured shift was compared for Mo. No measured shift was compared for Zr.", "limits": "There is no silicon channel, gate metal or fixed charge, and the layer was put at the interface by hand. The potentials have no explicit long-range electrostatics. PET-MAD's energies favour large dipoles more than r²SCAN's do, so it probably exaggerates differences between layers. The slab's free faces can set its gap. The melt's height is fixed by an assumed volume for each oxide, which the added thickness mostly repeats.", "note": "This is one small glass. Its step scatters from glass to glass by 0.6 to 1.2 V, depending on the layer, so only the mean of many is a prediction. A state's shares are as the DFT code divides it among the atoms, and another division would give other shares.", "zero_of_the_shifts": "The blank only adds HfO₂ to HfO₂, which should shift nothing, yet its vacuum step lies 0.26 ± 0.05 V from that of the stack with no layer, for an unknown cause. So the zero of these shifts is unsure by about that much, and those from the blank were mostly more negative than the measured ones. This layer's mean shift is negative from the blank and positive from the stack with no layer, so the calculation doesn't show which way it moves a threshold.", "threshold_shift_of_all_cells_V": {"mean": -0.153, "standard_error": 0.071, "cells": 123, "mean_from_the_stack_with_no_layer": 0.115}, "r2SCAN": {"vacuum_step_hafnia_less_silica_eV": -1.164, "slab_gap_eV": 2.452, "highest_filled_state_shares": {"O": 0.95, "Si": 0.0, "Hf": 0.04, "Mo": 0.0, "Zr": 0.0}, "lowest_empty_state_shares": {"O": 0.38, "Si": 0.0, "Hf": 0.03, "Mo": 0.57, "Zr": 0.02}, "threshold_shift_V": -0.455, "largest_force_left_eV_per_angstrom": 0.18, "dopants": {"Mo": {"effective_coordination_number": 4.06, "oxygen_bond_angstrom": 1.805, "share_of_its_oxygens_on_Si": 0.0, "share_of_its_oxygens_on_Hf": 0.47}, "Zr": {"effective_coordination_number": 5.68, "oxygen_bond_angstrom": 2.092, "share_of_its_oxygens_on_Si": 0.17, "share_of_its_oxygens_on_Hf": 0.57}}, "Si_O_Si_bridges": 44, "oxygens_on_one_Si": 8, "O_O_bonds": 0}, "structure_from_the_learned_potentials": {"cell_angstrom": [10.5, 10.5, 30.0], "elements": "O O O O O O Si Si O Si Si O Si Si O O O Si O O O O O Si O Si O O O O O O Si O O Si Si Si O Si O O O O Si O O O Si O O Si Si Si O Si O O O Si O Si O O O Si O O O Si O O O Hf O Hf O O Hf O O O O O Hf Hf O O O O O O Hf O Hf O O O O Hf O O O O O O Hf Hf Hf Hf O O Hf O O O Hf Hf O O O Hf O O O Hf Hf Hf O Hf O O O Hf Hf O O Hf O O O O O Hf Mo O Zr O O O O O Mo Zr Mo O O Zr O O O O Zr O O O O O Mo O O O", "tags": "0100101101011100000011111000011001011101100101010000111000100011111111112112211222121222121121121111222111121211222221222121222221211211121121111111111111111111111111111111", "positions_angstrom": [[6.141, 8.973, 7.397], [10.301, 3.33, 11.499], [9.391, 1.949, 9.157], [10.166, 5.298, 6.351], [0.784, 7.68, 9.975], [6.963, 2.756, 8.509], [8.32, 3.198, 9.251], [8.99, 7.748, 17.137], [1.742, 6.793, 5.579], [4.38, 8.712, 10.57], [8.683, 5.002, 6.957], [7.608, 9.769, 13.042], [8.992, 2.431, 11.736], [1.95, 9.545, 12.533], [5.403, 3.307, 6.551], [3.148, 7.397, 7.755], [1.824, 9.548, 8.08], [3.17, 6.574, 6.351], [3.683, 3.306, 8.529], [4.172, 9.455, 9.146], [5.683, 9.345, 11.283], [5.171, 9.576, 13.863], [9.08, 7.2, 11.474], [3.439, 3.536, 10.104], [4.606, 7.131, 10.308], [0.199, 6.823, 6.101], [8.494, 9.266, 6.673], [4.538, 7.1, 5.622], [6.724, 8.22, 5.101], [3.463, 2.115, 10.875], [2.007, 3.274, 12.694], [7.877, 6.436, 6.735], [0.592, 8.653, 8.667], [1.979, 4.226, 10.283], [10.077, 9.801, 9.15], [9.048, 0.436, 9.638], [0.217, 7.254, 11.455], [6.235, 9.006, 12.768], [7.638, 0.006, 8.911], [7.724, 6.448, 12.057], [6.378, 5.141, 15.018], [3.407, 5.007, 6.602], [8.854, 4.558, 8.53], [0.792, 5.795, 11.958], [5.357, 8.448, 6.04], [8.279, 5.433, 13.195], [4.016, 9.436, 6.382], [1.663, 0.599, 12.084], [8.147, 7.855, 5.891], [7.968, 3.675, 6.271], [6.979, 1.038, 6.564], [7.304, 10.127, 7.384], [2.72, 1.854, 12.295], [5.401, 5.739, 10.055], [2.494, 9.792, 14.106], [4.506, 4.257, 7.518], [0.11, 7.644, 7.503], [5.345, 5.358, 8.431], [6.644, 7.438, 12.807], [3.329, 9.028, 7.83], [9.567, 7.525, 5.123], [6.842, 2.643, 6.899], [7.908, 3.226, 10.821], [10.107, 8.975, 17.028], [3.141, 8.958, 11.596], [3.972, 0.06, 14.332], [4.578, 4.516, 10.734], [9.188, 7.528, 18.779], [6.879, 5.874, 10.749], [1.128, 4.221, 11.665], [0.739, 8.474, 12.44], [9.058, 0.81, 11.257], [10.34, 3.585, 24.897], [4.624, 1.768, 17.32], [6.883, 5.039, 17.639], [10.339, 10.275, 23.371], [5.089, 9.157, 23.084], [6.838, 5.307, 21.254], [5.049, 6.638, 20.872], [5.088, 6.435, 22.885], [5.09, 3.905, 23.075], [6.837, 3.586, 24.894], [3.412, 2.54, 21.006], [8.589, 9.16, 23.078], [5.123, 1.342, 20.726], [6.839, 5.024, 23.365], [10.341, 6.391, 24.836], [10.337, 1.142, 24.848], [5.638, 2.757, 15.867], [1.588, 9.155, 23.08], [10.424, 5.312, 21.235], [8.591, 2.638, 18.88], [1.588, 7.683, 24.468], [3.318, 10.493, 21.19], [3.338, 3.974, 19.512], [8.59, 3.91, 23.082], [8.742, 0.078, 18.954], [3.358, 5.295, 21.253], [8.701, 5.037, 19.488], [6.11, 6.876, 17.911], [5.097, 1.184, 22.887], [8.589, 6.438, 22.882], [3.336, 8.831, 24.899], [6.819, 0.068, 21.211], [3.466, 7.853, 20.814], [10.24, 7.824, 21.022], [6.838, 4.114, 19.485], [1.589, 2.436, 24.473], [8.605, 6.608, 20.672], [5.088, 7.684, 24.471], [1.751, 6.442, 16.655], [10.277, 2.494, 20.926], [10.341, 5.022, 23.365], [3.34, 6.389, 24.84], [1.593, 6.432, 22.882], [10.337, 8.833, 24.895], [3.339, 10.27, 23.37], [10.38, 9.165, 19.48], [6.838, 6.392, 24.839], [6.839, 8.834, 24.897], [8.59, 1.19, 22.887], [1.617, 1.383, 20.752], [1.591, 3.903, 23.078], [6.699, 7.409, 19.881], [3.34, 3.583, 24.896], [3.34, 5.021, 23.366], [8.588, 7.688, 24.467], [5.09, 2.438, 24.469], [3.342, 1.141, 24.84], [8.501, 1.29, 20.787], [1.585, 1.183, 22.89], [4.371, 8.022, 18.183], [4.42, 0.429, 18.924], [6.839, 10.276, 23.372], [8.379, 4.96, 15.12], [10.257, 10.467, 21.174], [4.56, 6.076, 16.748], [8.589, 2.437, 24.474], [5.159, 2.837, 19.209], [6.929, 2.568, 20.903], [6.843, 1.143, 24.848], [1.457, 0.039, 19.205], [0.41, 4.051, 17.413], [1.607, 6.679, 20.781], [0.174, 3.014, 16.053], [1.676, 5.268, 19.365], [10.496, 3.994, 19.573], [8.608, 2.305, 13.291], [3.7, 3.588, 17.335], [3.476, 7.588, 14.911], [8.706, 2.946, 16.161], [10.399, 10.274, 14.447], [8.333, 1.241, 17.555], [3.184, 9.312, 19.319], [4.876, 4.42, 15.776], [10.362, 4.137, 14.727], [3.726, 4.411, 14.566], [0.984, 10.322, 16.071], [10.259, 1.234, 17.037], [2.417, 9.194, 16.994], [1.689, 2.744, 19.251], [8.018, 0.355, 15.98], [8.635, 0.476, 14.087], [3.842, 1.366, 13.365], [9.159, 6.475, 16.122], [7.396, 8.08, 17.006], [4.06, 0.492, 15.871], [1.544, 1.925, 15.599], [3.104, 7.445, 16.553], [5.021, 5.378, 19.336], [1.522, 8.022, 19.246], [6.599, 1.341, 17.77]]}, "structure_after_r2SCAN": {"cell_angstrom": [10.5, 10.5, 30.0], "elements": "O O O O O O Si Si O Si Si O Si Si O O O Si O O O O O Si O Si O O O O O O Si O O Si Si Si O Si O O O O Si O O O Si O O Si Si Si O Si O O O Si O Si O O O Si O O O Si O O O Hf O Hf O O Hf O O O O O Hf Hf O O O O O O Hf O Hf O O O O Hf O O O O O O Hf Hf Hf Hf O O Hf O O O Hf Hf O O O Hf O O O Hf Hf Hf O Hf O O O Hf Hf O O Hf O O O O O Hf Mo O Zr O O O O O Mo Zr Mo O O Zr O O O O Zr O O O O O Mo O O O", "tags": "0100101101011100000011111000011001011101100101010000111000100011111111112112211222121222121121121111222111121211222221222121222221211211121121111111111111111111111111111111", "positions_angstrom": [[6.141, 8.973, 7.397], [10.32, 3.234, 11.553], [9.391, 1.949, 9.157], [10.166, 5.298, 6.351], [0.86, 7.646, 9.931], [6.963, 2.756, 8.509], [8.323, 3.196, 9.241], [9.087, 6.988, 16.961], [1.742, 6.793, 5.579], [4.369, 8.663, 10.547], [8.683, 5.002, 6.957], [7.425, 9.964, 13.093], [8.954, 2.412, 11.738], [1.898, 9.424, 12.468], [5.403, 3.307, 6.551], [3.148, 7.397, 7.755], [1.824, 9.548, 8.08], [3.17, 6.574, 6.351], [3.683, 3.306, 8.529], [4.172, 9.455, 9.146], [5.688, 9.256, 11.255], [5.056, 9.207, 13.797], [9.134, 7.115, 11.275], [3.476, 3.447, 10.119], [4.558, 7.079, 10.297], [0.199, 6.823, 6.101], [8.494, 9.266, 6.673], [4.538, 7.1, 5.622], [6.724, 8.22, 5.101], [3.528, 2.023, 10.9], [2.056, 3.144, 12.69], [7.877, 6.436, 6.735], [0.592, 8.653, 8.667], [1.995, 4.09, 10.29], [10.077, 9.801, 9.15], [9.044, 0.435, 9.64], [0.259, 7.147, 11.368], [6.256, 8.945, 12.74], [7.638, 0.006, 8.911], [7.798, 6.41, 11.912], [6.702, 4.324, 14.883], [3.407, 5.007, 6.602], [8.854, 4.558, 8.53], [0.818, 5.693, 11.911], [5.357, 8.448, 6.04], [8.39, 5.314, 12.947], [4.016, 9.436, 6.382], [1.645, 0.495, 12.068], [8.147, 7.855, 5.891], [7.968, 3.675, 6.271], [6.979, 1.038, 6.564], [7.304, 10.127, 7.384], [2.75, 1.708, 12.3], [5.373, 5.707, 10.045], [2.405, 9.499, 14.06], [4.506, 4.257, 7.518], [0.11, 7.644, 7.503], [5.345, 5.358, 8.431], [6.866, 7.445, 12.763], [3.329, 9.028, 7.83], [9.567, 7.525, 5.123], [6.842, 2.643, 6.899], [7.923, 3.249, 10.806], [10.147, 8.252, 16.749], [3.105, 8.889, 11.537], [3.906, -0.278, 14.294], [4.592, 4.46, 10.734], [9.319, 6.789, 18.609], [6.863, 5.866, 10.679], [1.164, 4.101, 11.674], [0.692, 8.356, 12.392], [9.007, 0.807, 11.256], [10.389, 2.83, 24.795], [4.738, 1.143, 17.279], [6.777, 4.256, 17.543], [10.387, 9.52, 23.27], [5.138, 8.402, 22.982], [6.875, 4.557, 21.138], [5.122, 5.921, 20.775], [5.137, 5.68, 22.783], [5.138, 3.151, 22.973], [6.886, 2.831, 24.793], [3.446, 1.815, 20.937], [8.637, 8.406, 22.977], [5.163, 0.606, 20.64], [6.888, 4.269, 23.263], [10.39, 5.636, 24.735], [10.385, 0.387, 24.747], [5.824, 1.998, 15.799], [1.637, 8.401, 22.978], [10.455, 4.567, 21.13], [8.691, 1.861, 18.79], [1.637, 6.928, 24.367], [3.378, 9.752, 21.082], [3.381, 3.281, 19.449], [8.638, 3.156, 22.981], [8.766, -0.773, 18.921], [3.414, 4.568, 21.163], [8.73, 4.305, 19.35], [6.142, 6.171, 17.781], [5.145, 0.43, 22.786], [8.638, 5.683, 22.78], [3.385, 8.076, 24.797], [6.864, -0.671, 21.118], [3.55, 7.123, 20.662], [10.288, 7.071, 20.925], [6.883, 3.372, 19.382], [1.638, 1.682, 24.372], [8.658, 5.861, 20.545], [5.137, 6.93, 24.37], [1.936, 5.697, 16.609], [10.339, 1.738, 20.837], [10.39, 4.267, 23.264], [3.388, 5.634, 24.739], [1.642, 5.678, 22.781], [10.386, 8.078, 24.794], [3.388, 9.515, 23.269], [10.458, 8.411, 19.415], [6.887, 5.637, 24.738], [6.888, 8.079, 24.796], [8.639, 0.435, 22.786], [1.683, 0.65, 20.65], [1.64, 3.148, 22.977], [6.783, 6.675, 19.775], [3.389, 2.828, 24.794], [3.389, 4.266, 23.264], [8.637, 6.933, 24.365], [5.139, 1.683, 24.368], [3.39, 0.386, 24.738], [8.556, 0.534, 20.706], [1.634, 0.428, 22.789], [4.437, 7.36, 17.987], [4.47, -0.265, 18.827], [6.888, 9.521, 23.271], [8.646, 4.365, 14.62], [10.318, 9.709, 21.087], [4.757, 5.546, 16.365], [8.638, 1.682, 24.372], [5.171, 2.151, 19.188], [6.999, 1.822, 20.79], [6.892, 0.388, 24.746], [1.508, -0.697, 19.113], [0.29, 3.38, 17.371], [1.664, 5.94, 20.678], [0.238, 2.296, 16.032], [1.709, 4.537, 19.282], [10.53, 3.236, 19.486], [8.51, 2.395, 13.291], [3.916, 2.998, 17.216], [3.247, 7.004, 14.648], [8.803, 2.028, 15.882], [10.304, 10.264, 14.412], [8.399, 0.392, 17.542], [3.248, 8.588, 19.176], [5.178, 3.729, 15.709], [10.577, 3.428, 14.67], [4.084, 3.71, 14.451], [0.979, 9.688, 15.984], [10.34, 0.515, 17.103], [2.434, 8.501, 16.852], [1.76, 2.021, 19.139], [8.039, -0.446, 16.003], [8.544, 0.518, 14.251], [3.807, 1.073, 13.374], [9.286, 5.743, 15.918], [7.486, 7.291, 16.878], [4.023, -0.042, 15.86], [1.703, 1.308, 15.779], [3.18, 6.796, 16.328], [5.013, 4.728, 19.209], [1.592, 7.288, 19.156], [6.681, 0.652, 17.836]]}, "run_times": ["melt and quench of 2 cells with the learned potential PET-MAD, 64 runs (172 atoms): 2,144 to 6,633 s each on 4 vCPUs (AMD EPYC, Intel Xeon).", "r²SCAN relaxation, 127 runs (172 atoms): 118 to 975 s each on 16 vCPUs (AMD EPYC, Intel Xeon).", "HSE06 single point, 4 runs (172 atoms): 532 to 841 s each on 16 vCPUs (AMD EPYC)."]}